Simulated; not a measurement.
{"formula": "BiGa2AlSe6", "space_group": "C2/c", "property": "electric field gradients and quadrupole couplings", "method": {"name": "r²SCAN+rVV10", "program": "dft", "known_error": "In our tests on 74 crystals, 83 quadrupole couplings of various elements lay typically 10% from the measured ones, and within 25% four times in five, though small ones can be far off."}, "notes": ["The gradients are for atoms at rest. Vzz is the tensor's principal value of largest size. A coupling is the size of eQVzz/h, for the isotope's tabulated quadrupole moment Q (Stone, IAEA, INDC(NDS)-0833, 2021, and for Bi arXiv:2503.19488). A site's number counts its element's sites in the structure's order. The gradients are calculated with harder PAW data than usual, which can change the gradients at elements other than Bi by about a tenth.", "Spin–orbit coupling is left out, which can move the gradients at and beside Bi. In our tests it moved some heavy elements' by next to nothing, and Bi's in Bi₂Se₃ by over half.", "The remaining notes are on the crystal's structure and ground state.", "Without spin–orbit coupling, the gap in r²SCAN+rVV10 of a compound of Pb, Bi or Po can be far wider than the real one, as it is in PbTe and Bi₂Te₃.", "With spin–orbit coupling a gap in r²SCAN+rVV10 is usually too narrow, so it needn't be nearer the real one than the gap without."], "caution": "The crystal's structure or ground state is in some doubt; see the notes after the results.", "values": {"sites": {"Bi": {"Vzz_1e21_V_per_m2": 8.93, "asymmetry": 0.04, "Vzz_axis": "at 48° to its shortest bond (to Se)", "isotope": "209Bi", "quadrupole_coupling_size_MHz": 91.1, "highest_NQR_line_MHz": 15.2}, "Ga": {"Vzz_1e21_V_per_m2": -6.52, "asymmetry": 0.31, "isotope": "69Ga", "quadrupole_coupling_size_MHz": 27.0, "highest_NQR_line_MHz": 13.7}, "Al": {"Vzz_1e21_V_per_m2": -1.49, "asymmetry": 0.38, "isotope": "27Al", "quadrupole_coupling_size_MHz": 5.29, "highest_NQR_line_MHz": 1.55}, "Se1": {"Vzz_1e21_V_per_m2": 12.4, "asymmetry": 0.74}, "Se2": {"Vzz_1e21_V_per_m2": 19.4, "asymmetry": 0.74}, "Se3": {"Vzz_1e21_V_per_m2": 10.0, "asymmetry": 0.3}}}, "structure": {"cell": {"a": 13.702, "b": 13.031, "c": 6.936, "beta": 113.03}, "sites": [["Bi", "4e", 0, 0.0886, 0.25], ["Ga", "8f", 0.0728, 0.4115, 0.1234], ["Al", "4e", 0, 0.8216, 0.25], ["Se", "8f", 0.1229, 0.4275, 0.5077], ["Se", "8f", 0.1279, 0.2489, 0.0686], ["Se", "8f", 0.128, 0.0672, 0.6964]], "relaxed_in": "r²SCAN+rVV10", "starting_structure": "a calculated one from the Alexandria database"}, "ground_state": {"method": "r²SCAN+rVV10", "program": "dft", "energy_above_hull_meV_per_atom": 65, "magnetic_order": "none"}, "notes_on_the_results": {"notes": ["By Löwdin's projections, Bi's p orbital along the axis of Vzz holds 0.74 electrons, and the two across it 0.76 each on average. These counts move charge from anions to cations, so they compare only between sites with like neighbours, and to about 0.03 electron. In our tests an imbalance of under 0.2 electron followed the gradient poorly.", "The remaining notes are on the crystal's structure and ground state.", "The ground state's band edges weren't searched for again with spin–orbit coupling, so its gap with that may be too wide."]}, "run_times": {"this_property": ["r²SCAN+rVV10 single point with electric field gradients (20 atoms, 75 k-points, 800 eV cutoff): 69 s on 16 vCPUs (AMD EPYC).", "r²SCAN+rVV10 single point (20 atoms, 75 k-points): 27 s on 16 vCPUs (AMD EPYC).", "Together these used 26 vCPU-minutes."]}}